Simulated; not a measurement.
{"formula": "Ba2CaPt", "space_group": "Pnna", "property": "plasma frequency and Fermi velocity", "method": {"name": "r²SCAN", "program": "The DFT code and BoltzTraP2 26.3.1", "known_error": "In our tests on 28 metals, its plasma frequencies missed the measured ones by 13% in the median and were mostly too high, most of all in the magnets Fe and FeSn, at 1.7 and 2.6 times the measured."}, "notes": ["BoltzTraP2 interpolated the bands from 945 irreducible k-points. The sums over the Fermi surface are at 300 K, without spin–orbit coupling. The plasma frequency is Drude's, unscreened. All electrons are taken to have one mean free path λ, which isn't calculated. Correlations that make electrons heavier are left out."], "structure": {"cell": {"a": 7.826, "b": 7.198, "c": 12.855}, "sites": [["Ba", "8e", 0.0792, 0.2321, 0.0817], ["Ca", "4d", 0.6156, 0.25, 0.25], ["Pt", "4c", 0.25, 0, 0.903]], "relaxed_in": "r²SCAN", "starting_structure": "a calculated one from the Alexandria database"}, "values": {"plasma_frequency_eV": 1.48, "rms_fermi_velocity_1e5_m_per_s": 3.06, "resistivity_times_mean_free_path_1e-16_ohm_m2": 73.7, "lowest_plasma_frequency_eV": 1.31, "highest_plasma_frequency_eV": 1.75, "resistivity_times_mean_free_path_along_best_axis_1e-16_ohm_m2": 50.8, "resistivity_times_mean_free_path_along_worst_axis_1e-16_ohm_m2": 95.5}, "ground_state": {"method": "r²SCAN", "program": "dft", "energy_above_hull_meV_per_atom": 21, "magnetic_order": "none"}, "notes_on_the_results": {"notes": ["The plasma frequency is 1.75 eV along b, 1.35 along a and 1.31 along c, with a root mean square of 1.48. On their own k-mesh, these sums have 0.41 states per eV and atom at the Fermi level.", "The resistivity times λ is 50.8 × 10⁻¹⁶ Ω m² along b, 95.1 along a and 95.5 along c, with a harmonic mean of 73.7."]}, "run_times": {"this_property": ["r²SCAN single point with band energies, 9 runs (16 atoms, 72 k-points): from 19 s (bands at 28 k-points) to 2.0 min (bands at 945 k-points) on 16 vCPUs, summing to 8.4 min.", "BoltzTraP2, band interpolation and Boltzmann transport, 5 runs (16 atoms, 10 bands): from 2 s (364 irreducible k-points) to 7 s (945 irreducible k-points) on 4 vCPUs (AMD EPYC), summing to 18 s.", "Together these used 2.3 vCPU-hours."]}}